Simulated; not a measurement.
{"film": "Rh", "face": "Rh(111)", "precursor": "RhF6", "co_reactants": ["(CH3)3CNH2"], "about": "A calculated cycle of thermal atomic layer deposition (ALD), in growth on one face of the film itself, so it says nothing of nucleation on another material. Its values are calculated, and use a measurement only where they say so. The precursor and the process may never have been tried, and volatility wasn't calculated. * marks an adsorbed species, (g) a gas and (s) a solid. Formulas show which atoms are joined, and no multiple bonds.", "caveat": "In rev-vdW-DF2's tests of this slab with Cl, CO and an adatom, a finer k-mesh than the energies' moved an energy of adsorption by up to 0.01 eV (0.6%), a wider cell (where the site was the same) by 0.04 eV (2.1%), and more held layers by 0.06 eV (3.0%), where the percentages are of those energies' mean size. The clean slab has no moment in rev-vdW-DF2, but r²SCAN+rVV10 has a magnetic state that is 3 meV an atom lower, which isn't used.", "series": ["Thermal ALD on Rh(111) with (CH3)3CNH2, in which the metal's precursor changes", "Thermal ALD on Rh(111) from RhF6, in which the co-reactant changes", "Thermal ALD from RhF6 and (CH3)3CNH2, in which the film or its face changes"], "conditions": "RhF6 at 10 Pa for 2 s, then (CH3)3CNH2 at 100 Pa for 10 s, each followed by 5 s in vacuum.", "method": {"slab": "The slab was cut from the crystal at rev-vdW-DF2's lattice (a = 3.811 Å), and is 6.6 Å thick, with its lowest 50% of atoms held.", "dft": "Plane-wave PAW DFT in our DFT code. Each adsorbed fragment and each step was calculated alone on a slab about 11 to 14 Å wide. Learned potentials proposed poses and paths, and rev-vdW-DF2 gave the structures and the adsorbates' harmonic vibrations. r²SCAN+rVV10, optB88-vdW and RPBE are single points on those. optB88-vdW is close kin to rev-vdW-DF2, so their agreement shows little. RPBE has no dispersion, and can leave a molecule unbound on those structures, which acts as a false barrier to its landing, so its kinetics means little for bulky precursors. r²SCAN+rVV10 would make this slab a magnet, so for states with a moment it ran without spin, and rev-vdW-DF2's change with spin was added. ", "network": "The steps were listed by rule: the loss of each ligand, the scissions of small fragments, chosen transfers of H and of ligands, and the ways to volatile products. A step outside that list may be faster. A metal complex or silane that any of our cycles doses is taken only in the pose in which it lands, even where a step makes it on the face. Some have a form that is lower by 0.2 to about 2 eV, so such a step can be far too slow. A larger ligand breaks down only by the one or two routes that a rough search with the learned potential PET-MAD found easiest, and takes H in one order. That choice matters: for one Ru precursor, adding other cycles' carbon fragments cut the growth 7 to 600 times, and the precursor's own deposition thousands of times.", "rates": "Harmonic transition-state theory, on the adsorbates' own modes less a saddle's lowest, with those under 50 cm⁻¹ raised to that, and ideal gases with their full entropy. There's no tunnelling, and equivalent paths count once. Diffusion and a molecule's landing in its adsorbed state are assumed to have no barrier. An atom joins or leaves a solid, with no barrier, as a bare adatom. On a flat face a lone one usually lies well above the solid, so the last ligand may leave more easily at a real step or island. A metal atom can also do so with one of the face's O, as at a kink, and in a further run with one halogen. Either can give etching, which may or may not be real. Where DFT's layers of a compound film's own elements, or of Al or Zn, gather into islands, atoms also pass straight between those and the solids, which can speed etching as well as growth, though a step's values are a lone adatom's. Other atoms first have to leave theirs.", "simulation": "Our own mean-field rate equations, with 15 sites a nm² and nothing fitted to measurements, ran from the clean face for up to 100 cycles. Residues can go on building up for thousands, so even a growth that isn't marked as still changing may later fall, or stop. By-products never return, one with a metal, Si or B but no C or H leaves no faster than its vapour pressure in that functional allows (where it isn't also a reactant, and the calculated solids and 100 Pa of O2 can make it up; RPBE's is often many powers of ten above the others', and can give false etching), and the face keeps its structure. In a cycle, residues stay on top and block the face, and a solid that their chemical potentials favour is only noted. The precursor was also run by itself, on the steps that all its cycles on this face share, and once more with its metal's carbides, nitrides, oxides and phosphides free to grow and one atomic layer of the film within reach. Any carbon of its own can also become graphite, with no barrier, in a third such run, and in no other. In those three its own O, and its N except on a nitride, are crowded as its other fragments are. No other solid has a surface of its own, so the model can miss the growth of an oxide that ends a real window. The cycles ended sooner only where they repeated exactly, or were very slow to integrate. Any others are marked as still changing if their deposit varied by over 5% plus 0.005 atoms a nm² in the last 30, unless they swing. A swing's mean can depend on the time steps. Bare foreign adatoms that are under 1e-20 a site name no solid, unless the face also holds islands of them, or bare carbon chains.", "crowding": "A fragment's binding weakens as in DFT's layers of it, or of one with the same two or more atoms other than H, and steeply beyond the densest, which a small cell can make too sharp for a large ligand. Any other, and NH3, is raised by the layer's spreading pressure times its van der Waals footprint, and if it's volatile by at most its binding. Any attraction in DFT's layers is left out, unless single atoms gather into islands. A gas with a calculated vapour pressure counts as volatile above 1e-4 Pa, a sharp switch that can itself start or stop the growth. Only this cycle's own layers lend their curves, so another cycle on this face may crowd the same fragment differently. A molecule that may lie on top of the layer takes almost no room, so one that evaporates slowly can pile up past a layer. A metal complex's saddle is raised as its reactants are, and any other by the mean of its two sides. There are no hydrogen bonds between unlike species, so NH3 and H2O are hindered too much. In 5678 of our rev-vdW-DF2 calculations of a fragment or a saddle in a layer of another, made after this rule was chosen, the mean rise was 0.52 eV, and 0.80 eV by this rule, whose mean error was 0.50 eV (77% of the rises' mean size). 40% of those layers were of O, CO, Cl or F, and 75% on pure metals. A full layer can jam, since a step's products need their whole size in it, which can give a false lack of growth. Growth can be very sensitive to those sizes: making one residue 7% smaller cut one cycle's a hundredfold, and giving fragments that differ only in H their own sizes, in place of one, moved some onsets by over 200 K, in several functionals alike. The model also assumes that H crowds only H, that bare metal atoms crowd only each other, that a co-reactant's own O, N, halogen, Si, B, Al or Zn species crowd only each other (but for O beside a halide or oxide precursor), and that all the rest crowd each other. In DFT's layers those groups do crowd each other. The assumption stands in for a real layer's defects and for reactions on top of it, so the groups' amounts can add up to more than a real face holds. One further run has a single group. Where a layer was calculated in two cells, and its lone fragment binds more strongly in the wider one than in the narrower, that gain is left out, as is any smaller repulsion."}, "checks_against_measurements": ["This model missed our pass mark against published processes (70% of each outcome right, and temperatures within 50 K, better than guessing their median and 75% in order). So did an earlier version, whose cases guided its changes. It ran at its own doses, on flat faces, and is fitted to no case, but wasn't built blind to any. Growth counted, self-limited or not, at any temperature that the paper tried, unless one foreign solid stayed favoured. The figures are rev-vdW-DF2's. Its new cases are too few for a pass. Of 6 processes that grew the metal, it grew it in 3, but all of those are just old cases with one more dose. In 6 that grew an oxide or a nitride, it grew no metal, but nothing else either. For 7 precursors, its temperatures of decomposition were a mean 219 K from the published ones (42% of the absolute temperature; +162 K with its sign), or 120 K (23%; +40 K) if their carbon can become graphite, against 85 K for guessing their median. Many of the published ones are only upper bounds, and one is disputed. On the old cases, which are no test of the changes, it grew the metal in 19 of the 24 that did (RPBE in 4, and rev-vdW-DF2 in 2 if every adsorbate crowds every other), and wrongly in 3 of the 11 that didn't. It was off by 78 K (16%; +58 K) in 18 lowest reported temperatures of growth, against 47 K for guessing, and by 267 K (50%; +255 K) in 8 of decomposition, or 126 K (24%; +37 K) with graphite, against 86 K. Temperatures outside 50 to 650 °C count as those ends, and without graphite 9 of the 15 precursors didn't decompose below 650 °C. Most of the processes that grew the metal burn the ligands of Ru, Rh or Ir, and none confirms the model's growth from a chloride, or of a silicide or an aluminide.", "Against the tabulated enthalpies of 26 whole reactions of 12 precursors (halides, carbonyls and RuO₄), for each molecule of precursor, the mean absolute error was 1.57 eV (47% of the mean size) in rev-vdW-DF2, 1.59 (47%) in r²SCAN+rVV10, 1.94 (57%) in optB88-vdW and 1.76 (52%) in RPBE. Every one was too far uphill in every method, so the methods' spread doesn't show this error. VASP repeated three of them in all but RPBE, and was a further 0.05 to 0.36 eV uphill (2% to 13% of the error). In rev-vdW-DF2, 93 differences between them of over 0.3 eV (5.1 on average) were 15% off, and 95% had the right sign. So rev-vdW-DF2 missed our pass mark (0.5 eV and 15%). For 3 that burn two precursors' ligands, the mean absolute error was 5.53 eV (8.9% of the mean size) in rev-vdW-DF2, 4.46 (7.1%) in r²SCAN+rVV10, 5.67 (9.1%) in optB88-vdW and 4.88 (7.8%) in RPBE. So rev-vdW-DF2 missed our pass mark (the same).", "Against 15 barriers of small molecules on Ru, Rh, Ir and NiAl, derived from measurements (three are those of functionals that match molecular beams, one of them RPBE), the mean absolute error was 0.41 eV (46% of the mean size) in rev-vdW-DF2, 0.50 (55%) in r²SCAN+rVV10, 0.35 (39%) in optB88-vdW and 0.16 (18%) in RPBE. On average rev-vdW-DF2 put the 7 from the gas 0.56 eV (77%) too low, the 5 splittings on the surface 0.29 eV (31%) too low and the 3 recombinations 0.28 eV (22%) too high. In rev-vdW-DF2, 29 differences between them of over 0.2 eV (0.87 on average) were 58% off, and 86% had the right sign. So rev-vdW-DF2 missed our pass mark (0.2 eV and 25%, with differences under 50% off and 85% right in sign). RPBE met it. Trends between faces are barely tested. No measured case had a halogen, a precursor or a large ligand, or was on Mo or a silicide.", "Against 9 binding energies of H, O and small molecules on Ru, Rh and Ir, derived from measurements, the mean absolute error was 0.33 eV (29% of the mean size) in rev-vdW-DF2, 0.49 (43%) in r²SCAN+rVV10, 0.33 (29%) in optB88-vdW and 0.29 (25%) in RPBE. In rev-vdW-DF2, all of them were too strong. RPBE's error is mostly that of NH₃ and two alkanes, which it binds too weakly or not at all. In rev-vdW-DF2, 7 differences between them of over 0.2 eV (0.61 on average) were 25% off, and 100% had the right sign. So rev-vdW-DF2 missed our pass mark (0.2 eV and 25%, with differences under 50% off and 85% right in sign). Trends between faces are barely tested. No measured case had a halogen, a precursor or a large ligand, or was on Mo or a compound."], "this_network": {"fragments": 77, "steps": {"with a saddle": 111, "with no saddle on their lowest proposed path": 1, "with an estimated top": 1, "dropped, since a fragment of theirs falls apart by itself": 1, "left out for want of a value": 1}, "layers": 12, "left_out": ["RhF6* + H* → RhF5* + HF*"]}, "how_steps_are_given": "Each functional's list is the reaction energy and the barrier (electronic, in eV), and log10 of the rate constant per second at 200, 300 and 400 °C. All are for the bare face, and count from reactants that lie apart, so crowding changes them. A rate is the constant times each reactant's coverage, and a landing's is for one site at its dose's pressure. The bonds and the prefactor are rev-vdW-DF2's, and the prefactor goes with the electronic barrier at 300 °C. The lists of fastest steps rank only scissions, chosen transfers and desorption, and not additions or most other reverse steps, which may be faster.", "cycle": {"simulation": "rev-vdW-DF2's at 400 °C", "outcome": "no growth of Rh, with solid RhF3 favoured", "route": "A closed route for one unit of film, which doesn't run at any useful rate. It's pieced together from the commonest steps in any of that simulation's cycles, with a preference for taking up a co-reactant and for ordinary by-products.", "net": {"reaction": "RhF6(g) + (CH3)3CNH2(g) → Rh(s) + CH3CCH(g) + HCN(g) + 6 HF(g)", "electronic energy, and free energy at 200, 300 and 400 °C with each gas at 1 bar, in eV": {"rev-vdW-DF2": [-1.85, -6.53, -7.42, -8.31], "r²SCAN+rVV10": [-1.34, -6.02, -6.91, -7.8], "optB88-vdW": [-1.67, -6.36, -7.25, -8.14], "RPBE": [-2.51, -7.2, -8.09, -8.98]}, "agreement": "The functionals agree on the sign at 300 °C, where they differ by up to 1.18 eV, or 16% of its mean size.", "by_other_methods": {"about": "Enthalpy at 298 K, partly from measurement. The gases and the solid's free atoms are in each method, in Gaussians, with rev-vdW-DF2's vibrations. The atoms condense by their elements' measured enthalpies of sublimation (CRC Handbook, 2000), and a compound forms from its elements in rev-vdW-DF2. It has no spin–orbit coupling, whose lowering of a heavy atom would put deposition further downhill. No rate or simulation uses it. Against the tabulated enthalpies of 12 reductions of gaseous halides and oxides by H₂, the mean absolute error was 0.46 eV (20% of the mean size) in ωB97M-V, 0.55 (23%) in ωB97M(2) and 0.35 (15%) in CCSD(T). So ωB97M-V missed our pass mark (0.5 eV and 15%). On the 26 reactions by which the slabs' methods were checked, the mean absolute error was 0.72 eV (21% of the mean size) in ωB97M-V, 0.85 (25%) in ωB97M(2) and 0.32 (9.4%) in CCSD(T). On the 3 that burn ligands, the mean absolute error was 1.68 eV (2.7% of the mean size) in ωB97M-V, 1.68 (2.7%) in ωB97M(2) and 0.32 (2.1%) in CCSD(T) (on the 1 that gave a value). No scored case had Rh or Ir.", "enthalpy_at_25_°C_eV": {"CCSD(T)": -6.14, "ωB97M-V": -5.72, "ωB97M(2)": -5.03}}}, "doses": [{"dose": "RhF6", "sum": "RhF6(g) → Rh(s) + 6 F*", "steps": [{"step": "RhF6(g) → RhF6*", "rev-vdW-DF2": [-4.08, 0.0, 3.7, 3.7, 3.7], "r²SCAN+rVV10": [-4.72, 0.0, 3.7, 3.7, 3.7], "optB88-vdW": [-4.31, 0.0, 3.7, 3.7, 3.7], "RPBE": [-3.06, 0.0, 3.7, 3.7, 3.7]}, {"step": "RhF6* → RhF5* + F*", "rev-vdW-DF2": [-1.2, 0.32, 9.7, 10.2, 10.6], "r²SCAN+rVV10": [-1.62, 0.07, 12.3, 12.4, 12.4], "optB88-vdW": [-1.16, 0.3, 9.9, 10.4, 10.8], "RPBE": [-0.67, 0.77, 4.9, 6.2, 7.2], "bonds_at_the_saddle": "Rh–F 2.43 Å", "log10_prefactor": 13.0}, {"step": "RhF5* → RhF4* + F*", "rev-vdW-DF2": [-0.68, 0.43, 9.1, 9.8, 10.4], "r²SCAN+rVV10": [-0.82, 0.48, 8.5, 9.4, 10.0], "optB88-vdW": [-0.74, 0.42, 9.2, 10.0, 10.5], "RPBE": [-0.53, 0.44, 9.0, 9.8, 10.4], "bonds_at_the_saddle": "Rh–F 2.49 Å", "log10_prefactor": 13.7}, {"step": "RhF4* → RhF3* + F*", "rev-vdW-DF2": [0.14, 0.63, 6.8, 7.9, 8.7], "r²SCAN+rVV10": [0.33, 0.85, 4.5, 6.0, 7.1], "optB88-vdW": [0.23, 0.69, 6.1, 7.4, 8.3], "RPBE": [0.0, 0.45, 8.6, 9.5, 10.1], "bonds_at_the_saddle": "Rh–F 2.50 Å", "log10_prefactor": 13.5}, {"step": "RhF3* → RhF2* + F*", "rev-vdW-DF2": [-0.05, 0.5, 7.3, 8.3, 8.9], "r²SCAN+rVV10": [-0.18, 0.47, 7.7, 8.5, 9.1], "optB88-vdW": [-0.08, 0.46, 7.8, 8.6, 9.2], "RPBE": [0.1, 0.57, 6.6, 7.6, 8.4], "bonds_at_the_saddle": "Rh–F 1.99 Å", "log10_prefactor": 12.6}, {"step": "RhF2* → RhF* + F*", "note": "Its lowest proposed path had no saddle. Any further barrier is the height of a pose on that path over the lowest one.", "rev-vdW-DF2": [0.21, 0.4, 9.6, 10.4, 10.9], "r²SCAN+rVV10": [0.34, 0.61, 7.4, 8.5, 9.3], "optB88-vdW": [0.28, 0.46, 9.0, 9.9, 10.4], "RPBE": [0.1, 0.21, 11.7, 12.0, 12.3], "log10_prefactor": 13.9}, {"step": "RhF* → Rh* + F*", "rev-vdW-DF2": [0.64, 0.75, 4.7, 6.1, 7.0], "r²SCAN+rVV10": [0.53, 0.7, 5.2, 6.5, 7.4], "optB88-vdW": [0.6, 0.69, 5.3, 6.6, 7.5], "RPBE": [0.81, 0.83, 3.8, 5.3, 6.4], "bonds_at_the_saddle": "Rh–F 3.62 Å", "log10_prefactor": 12.7}, {"step": "Rh* → Rh(s)", "reaction_energy_eV": {"rev-vdW-DF2": -1.55, "r²SCAN+rVV10": -1.62, "optB88-vdW": -1.47, "RPBE": -1.36}}]}, {"dose": "(CH3)3CNH2", "sum": "(CH3)3CNH2(g) + 6 F* → CH3CCH(g) + HCN(g) + 6 HF(g)", "steps": [{"step": "(CH3)3CNH2(g) → (CH3)3CNH2*", "rev-vdW-DF2": [-1.44, 0.0, 5.0, 4.9, 4.9], "r²SCAN+rVV10": [-1.67, 0.0, 5.0, 4.9, 4.9], "optB88-vdW": [-1.51, 0.0, 5.0, 4.9, 4.9], "RPBE": [-0.32, 0.0, 3.5, 3.2, 2.9]}, {"step": "(CH3)3CNH2* → CH3C(CH2)(CH3)NH2* + H*", "rev-vdW-DF2": [-0.02, 0.64, 6.9, 7.9, 8.6], "r²SCAN+rVV10": [-0.12, 0.6, 7.3, 8.2, 8.9], "optB88-vdW": [0.07, 0.75, 5.7, 6.9, 7.7], "RPBE": [0.28, 0.92, 4.0, 5.5, 6.5], "bonds_at_the_saddle": "C–H 1.52 Å", "log10_prefactor": 13.5}, {"step": "CH3C(CH2)(CH3)NH2* → CH3C(CH)(CH3)NH2* + H*", "rev-vdW-DF2": [-0.26, 0.33, 10.4, 10.8, 11.2], "r²SCAN+rVV10": [-0.33, 0.29, 10.8, 11.2, 11.4], "optB88-vdW": [-0.15, 0.44, 9.2, 9.9, 10.3], "RPBE": [-0.12, 0.47, 8.9, 9.6, 10.1], "bonds_at_the_saddle": "C–H 1.57 Å", "log10_prefactor": 13.7}, {"step": "CH3C(CH)(CH3)NH2* → CH3C(C)(CH3)NH2* + H*", "rev-vdW-DF2": [-0.3, 0.32, 10.7, 11.2, 11.4], "r²SCAN+rVV10": [-0.38, 0.29, 11.0, 11.4, 11.7], "optB88-vdW": [-0.2, 0.39, 9.9, 10.5, 10.9], "RPBE": [-0.22, 0.41, 9.8, 10.4, 10.8], "bonds_at_the_saddle": "C–H 1.53 Å", "log10_prefactor": 14.0}, {"step": "CH3C(C)(CH3)NH2* → CH3C(C)CH3* + NH2*", "rev-vdW-DF2": [-0.24, 1.06, 4.6, 6.4, 7.7], "r²SCAN+rVV10": [-0.32, 1.16, 3.5, 5.5, 6.9], "optB88-vdW": [-0.25, 0.97, 5.5, 7.2, 8.3], "RPBE": [-0.17, 0.96, 5.6, 7.2, 8.4], "bonds_at_the_saddle": "C–N 2.56 Å", "log10_prefactor": 15.7}, {"step": "CH3C(C)CH3* → CH3C(C)CH2* + H*", "rev-vdW-DF2": [0.03, 0.7, 6.5, 7.6, 8.4], "r²SCAN+rVV10": [-0.02, 0.69, 6.7, 7.7, 8.5], "optB88-vdW": [0.11, 0.8, 5.5, 6.8, 7.7], "RPBE": [0.2, 0.86, 4.8, 6.2, 7.2], "bonds_at_the_saddle": "C–H 1.54 Å", "log10_prefactor": 13.8}, {"step": "CH3C(C)CH2* → CH3C(C)CH* + H*", "rev-vdW-DF2": [-0.02, 0.52, 8.8, 9.6, 10.2], "r²SCAN+rVV10": [-0.12, 0.47, 9.4, 10.1, 10.6], "optB88-vdW": [0.09, 0.63, 7.6, 8.6, 9.3], "RPBE": [0.07, 0.61, 7.9, 8.8, 9.5], "bonds_at_the_saddle": "C–H 1.58 Å", "log10_prefactor": 14.2}, {"step": "CH3C(C)CH* → CH3C(C)C* + H*", "rev-vdW-DF2": [0.2, 0.72, 6.6, 7.7, 8.5], "r²SCAN+rVV10": [0.15, 0.72, 6.7, 7.8, 8.6], "optB88-vdW": [0.28, 0.81, 5.7, 7.0, 7.9], "RPBE": [0.26, 0.8, 5.8, 7.1, 8.0], "bonds_at_the_saddle": "C–H 1.63 Å", "log10_prefactor": 14.1}, {"step": "CH3C(C)C* → CH3CC* + C*", "rev-vdW-DF2": [0.06, 1.07, 2.7, 4.6, 6.0], "r²SCAN+rVV10": [-0.09, 1.06, 2.7, 4.7, 6.0], "optB88-vdW": [0.11, 1.07, 2.7, 4.6, 6.0], "RPBE": [0.15, 1.09, 2.4, 4.4, 5.8], "bonds_at_the_saddle": "C–C 2.13 Å", "log10_prefactor": 14.0}, {"step": "NH2* → NH* + H*", "rev-vdW-DF2": [-0.28, 0.91, 5.2, 6.6, 7.6], "r²SCAN+rVV10": [-0.34, 0.91, 5.1, 6.5, 7.6], "optB88-vdW": [-0.22, 0.98, 4.4, 6.0, 7.1], "RPBE": [-0.19, 1.01, 4.0, 5.7, 6.8], "bonds_at_the_saddle": "N–H 1.41 Å", "log10_prefactor": 14.6}, {"step": "NH* → H* + N*", "rev-vdW-DF2": [0.08, 1.17, 2.4, 4.3, 5.7], "r²SCAN+rVV10": [-0.01, 1.18, 2.2, 4.2, 5.6], "optB88-vdW": [0.15, 1.23, 1.8, 3.8, 5.3], "RPBE": [0.13, 1.2, 2.0, 4.0, 5.4], "bonds_at_the_saddle": "N–H 1.46 Å", "log10_prefactor": 14.6}, {"step": "CH3CC* + H* → CH3CCH*", "rev-vdW-DF2": [-0.28, 0.69, 6.1, 7.4, 8.3], "r²SCAN+rVV10": [-0.2, 0.75, 5.4, 6.9, 7.9], "optB88-vdW": [-0.4, 0.69, 6.1, 7.4, 8.3], "RPBE": [-0.37, 0.69, 6.1, 7.4, 8.3], "bonds_at_the_saddle": "C–H 1.60 Å", "log10_prefactor": 13.5}, {"step": "CH3CCH* → CH3CCH(g)", "rev-vdW-DF2": [2.83, 2.83, -12.3, -7.2, -3.6], "r²SCAN+rVV10": [3.13, 3.13, -15.5, -9.8, -5.8], "optB88-vdW": [2.71, 2.71, -11.0, -6.1, -2.7], "RPBE": [1.86, 1.86, -2.0, 1.4, 3.7], "log10_prefactor": 17.7}, {"step": "C* + H* → CH*", "rev-vdW-DF2": [-0.28, 0.74, 5.5, 6.9, 7.8], "r²SCAN+rVV10": [-0.17, 0.82, 4.7, 6.2, 7.3], "optB88-vdW": [-0.35, 0.74, 5.5, 6.9, 7.9], "RPBE": [-0.37, 0.73, 5.6, 7.0, 8.0], "bonds_at_the_saddle": "C–H 1.61 Å", "log10_prefactor": 13.4}, {"step": "CH* + N* → HCN*", "rev-vdW-DF2": [0.73, 1.59, -3.6, -0.6, 1.5], "r²SCAN+rVV10": [0.85, 1.72, -5.0, -1.8, 0.5], "optB88-vdW": [0.66, 1.6, -3.7, -0.7, 1.4], "RPBE": [0.63, 1.56, -3.2, -0.3, 1.7], "bonds_at_the_saddle": "C–N 1.80 Å", "log10_prefactor": 13.4}, {"step": "HCN* → HCN(g)", "rev-vdW-DF2": [1.53, 1.53, 0.9, 3.6, 5.5], "r²SCAN+rVV10": [1.79, 1.79, -1.9, 1.4, 3.6], "optB88-vdW": [1.42, 1.42, 2.1, 4.7, 6.4], "RPBE": [0.79, 0.79, 8.8, 10.2, 11.1], "log10_prefactor": 17.1}, {"step": "F* + H* → HF*", "times": "6", "rev-vdW-DF2": [0.21, 0.78, 6.0, 7.4, 8.3], "r²SCAN+rVV10": [0.47, 0.97, 3.9, 5.6, 6.9], "optB88-vdW": [0.2, 0.79, 5.9, 7.3, 8.3], "RPBE": [-0.13, 0.68, 7.0, 8.2, 9.0], "bonds_at_the_saddle": "F–H 1.39 Å", "log10_prefactor": 14.2}, {"step": "HF* → HF(g)", "times": "6", "rev-vdW-DF2": [0.19, 0.19, 11.6, 11.8, 12.0], "r²SCAN+rVV10": [0.25, 0.25, 11.0, 11.3, 11.5], "optB88-vdW": [0.21, 0.21, 11.4, 11.6, 11.8], "RPBE": [0.05, 0.05, 13.0, 13.0, 13.0], "log10_prefactor": 13.5}]}]}, "competing_reactions": {"fastest_steps_of_each_reactant_and_ligand": {"RhF6*": [{"step": "RhF6* → RhF5* + F*", "values": "as above"}, {"step": "RhF6* → RhF6(g)", "rev-vdW-DF2": [4.08, 4.08, -26.9, -19.5, -14.4], "r²SCAN+rVV10": [4.72, 4.72, -33.8, -25.2, -19.2], "optB88-vdW": [4.31, 4.31, -29.3, -21.5, -16.0], "RPBE": [3.06, 3.06, -16.1, -10.6, -6.7], "log10_prefactor": 16.3}], "(CH3)3CNH2*": [{"step": "(CH3)3CNH2* → CH3C(CH2)(CH3)NH2* + H*", "values": "as above"}, {"step": "(CH3)3CNH2* → (CH3)3CNH2(g)", "rev-vdW-DF2": [1.44, 1.44, 2.5, 5.0, 6.7], "r²SCAN+rVV10": [1.67, 1.67, 0.0, 3.0, 5.0], "optB88-vdW": [1.51, 1.51, 1.7, 4.4, 6.2], "RPBE": [0.32, 0.32, 13.0, 13.1, 13.1], "log10_prefactor": 17.6}]}, "the_precursor_alone": {"about": "One dose and purge of the precursor on the clean face at 400 °C, in rev-vdW-DF2's simulation.", "gases_given_off_less_taken_up_per_nm2": {"RhF6(g)": -11, "RhF5(g)": 5.4, "RhF4(g)": 4.5, "F2(g)": 2.7, "F(g)": 0.16}, "left_on_each_nm2": {"F*": 14}, "doubt": "For its gases to leave at 400 °C, the model's crowding has to weaken their binding: RhF5's by at least 2.1 eV, RhF4's by at least 1.4 eV and F2's by at least 3.0 eV. On a real face they may stay, or react in another way.", "one_of_its_routes": "RhF6(g) → RhF5(g) + F*", "steps": [{"step": "RhF6(g) → RhF6*", "values": "as above"}, {"step": "RhF6* → RhF5* + F*", "values": "as above"}, {"step": "RhF5* → RhF5(g)", "rev-vdW-DF2": [4.71, 4.71, -31.2, -22.6, -16.6], "r²SCAN+rVV10": [5.53, 5.53, -40.0, -29.8, -22.8], "optB88-vdW": [4.84, 4.84, -32.6, -23.8, -17.6], "RPBE": [3.22, 3.22, -15.3, -9.5, -5.4], "log10_prefactor": 18.8}]}, "by_thermodynamics": {"about": "Each reactant's most favourable overall reaction by itself or with the film, whatever its rate, among the calculated solids and this network's gases, by rev-vdW-DF2's free energy at 300 °C.", "RhF6": {"reaction": "Rh(s) + RhF6(g) → 2 RhF3(s)", "electronic energy, and free energy at 200, 300 and 400 °C with each gas at 1 bar, in eV": {"rev-vdW-DF2": [-3.86, -2.72, -2.49, -2.27], "r²SCAN+rVV10": [-5.12, -3.97, -3.75, -3.53], "optB88-vdW": [-4.48, -3.33, -3.11, -2.88], "RPBE": [-2.43, -1.28, -1.06, -0.84]}, "agreement": "The functionals agree on the sign at 300 °C, where they differ by up to 2.69 eV, or 103% of its mean size."}, "(CH3)3CNH2": {"reaction": "(CH3)3CNH2(g) → 5/4 C(s) + 1/2 N2(g) + 11/4 CH4(g)", "electronic energy, and free energy at 200, 300 and 400 °C with each gas at 1 bar, in eV": {"rev-vdW-DF2": [-0.53, -2.19, -2.48, -2.77], "r²SCAN+rVV10": [-0.49, -2.15, -2.44, -2.73], "optB88-vdW": [-0.62, -2.29, -2.58, -2.87], "RPBE": [-0.92, -2.58, -2.88, -3.17]}, "agreement": "The functionals agree on the sign at 300 °C, where they differ by up to 0.44 eV, or 17% of its mean size."}}, "decomposition_in_the_gas": {"method": "Single points in Gaussian bases in our DFT code, on PBE0-D3(BJ) structures, for the single steps that a search with the learned potential OrbMol-v2 found likeliest. Saddles have transition-state theory's rates, and bonds that break without one a ceiling, from rejoining at every collision. The rates are for 10 Pa of the vapour in 100 Pa of N2, and are forward ones alone, so less is lost where the products rejoin. Surfaces, chains and routes of several steps aren't counted, and can be far faster. Against 5 measured rates of silanes' and aluminium alkyls' eliminations at high pressure, the rates were off by a mean factor of 18.1 in ωB97M-V, 19.8 in PBE0-D3(BJ) and 86.0 in r²SCAN-D4. As free-energy barriers, in ωB97M-V, 8 differences between them of over 0.2 eV (0.68 on average) were 29% off, and 100% had the right sign. So ωB97M-V missed our pass mark (tenfold, with differences under 50% off and 85% right in sign). No transition metal's rate was checked, nor the slowing at low pressure. These rates aren't in the simulation.", "RhF6": {"fastest_at_400_°C": "RhF6 → RhF5 + F", "doubts": ["The total lacks RhF6 → RhF4 + F2, which has no rate but may be faster."], "log10 of a ceiling on the calculated channels' forward rate per second at 200, 300 and 400 °C": {"ωB97M-V": [-1.2, 1.2, 2.8], "PBE0-D3(BJ)": [-3.8, -0.8, 1.2], "r²SCAN-D4": [-11.2, -6.3, -3.1], "ωB97M(2)": [-4.0, -0.9, 1.1], "CCSD(T)": [-1.9, 0.7, 2.3]}}, "(CH3)3CNH2": {"fastest_at_400_°C": "(CH3)3CNH2 → CH3C(CH3)NH2 + CH3", "log10 of a ceiling on the calculated channels' forward rate per second at 200, 300 and 400 °C": {"ωB97M-V": [-17.9, -11.6, -7.0], "PBE0-D3(BJ)": [-16.1, -9.9, -5.6], "r²SCAN-D4": [-13.8, -7.9, -3.9], "ωB97M(2)": [-18.6, -12.3, -7.6], "CCSD(T)": [-18.3, -11.8, -7.1]}}}}, "simulated_growth": {"about": "Simulated every 25 °C. Growth is the metal's atoms a nm² in the last cycle, and counts from 0.15. It's unlimited, as in chemical vapour deposition, if it's over 30 or if a dose of the precursor by itself still deposits over a quarter as much after 200 to 1,900 s of it, on the shared steps, which lack any traps or routes that this cycle's add. That deposit may then still be changing, by tenfold or more. What one reactant deposits otherwise is named at about that share, and etching is a net loss of the metal. Such rates assume an endless supply of gas. Self-limited growth needn't be saturated, since the cycle may clear the residues that stop a reactant by itself. A window is where growth is self-limited, the metal's share of the deposit is within 9 at.% of the film's, the precursor doesn't go on depositing with its residues, and no foreign solid is named. One is named only if it's favoured at the end of every dose (in unlimited growth, of the precursor's), among the elements and the incomplete set of compounds, nearly all binary, that were calculated. The face also has to hold over one atom a nm² of each of its foreign elements, even if only in whole ligands, so a solid may be favoured within a window too. Of several, the one that gains most for each of its atoms is named, though another may be more stable. All four functionals put every checked deposition from a halide, a carbonyl or RuO4 too far uphill, by about half of its enthalpy's mean size, so a lack of growth, or etching, may be false even where they agree.", "doubt": "RhF4 or RhF5 leaves as fast as its vapour pressure in the model allows at 100 °C in rev-vdW-DF2; 150 °C in r²SCAN+rVV10; 150 °C in optB88-vdW. That rate is an upper bound, and the pressure can be several powers of ten off, so any etching, onset or end of growth there is unsure. Up to 400 °C the film is etched as RhF4 in only some functionals (325 to 375 °C in RPBE), so that may be their error. Up to 400 °C the film is etched as RhF5 in only some functionals (400 °C in RPBE), so that may be their error. Near or below the simulated amounts of F*, DFT's layers rebuild the face or react, so their saturation is unsure, and a real face may go on reacting.", "rev-vdW-DF2": {"outcomes": {"50 to 475 °C": "no growth of Rh, with solid RhF3 favoured", "500 °C": "no growth of Rh, with solid C favoured", "525 to 650 °C": "etching, with solid C favoured"}, "°C": [100, 150, 200, 250, 300, 350, 400], "Rh in a cycle": [0, 0, 0, 0, 0, 0, 0], "Rh from the precursor alone": [0, 0, 0, 0, 0, 0, 0], "at_400_°C_where_the_cycles_give_no_growth": {"left_on_each_nm2": {"F*": 14}}}, "r²SCAN+rVV10": {"outcomes": {"50 to 450 °C": "no growth of Rh, with solid RhF3 favoured", "475 °C": "no growth of Rh, with solid C favoured", "500 to 650 °C": "etching, with solid C favoured"}, "°C": [100, 150, 200, 250, 300, 350, 400], "Rh in a cycle": [0, 0, 0, 0, 0, 0, 0], "Rh from the precursor alone": [0, 0, 0, 0, 0, 0, 0], "at_400_°C_where_the_cycles_give_no_growth": {"left_on_each_nm2": {"F*": 14}}}, "optB88-vdW": {"outcomes": {"50 to 450 °C": "no growth of Rh, with solid RhF3 favoured", "475 °C": "etching, with solid RhF3 favoured", "500 °C": "no growth of Rh, with solid C favoured", "525 to 650 °C": "etching, with solid C favoured"}, "°C": [100, 150, 200, 250, 300, 350, 400], "Rh in a cycle": [0, 0, 0, 0, 0, 0, 0], "Rh from the precursor alone": [0, 0, 0, 0, 0, 0, 0], "at_400_°C_where_the_cycles_give_no_growth": {"left_on_each_nm2": {"F*": 14}}}, "RPBE": {"outcomes": {"50 to 300 °C": "no growth of Rh, with solid RhF3 favoured", "325 to 425 °C": "etching", "450 to 650 °C": "etching, with solid C favoured"}, "°C": [100, 150, 200, 250, 300, 350, 400], "Rh in a cycle": [0, 0, 0, 0, 0, -1.8, -2.0], "Rh from the precursor alone": [0, 0, 0, 0, 0, -1.6, -1.9], "still_changing_in_the_last_cycle": "525 to 550 °C", "at_300_°C_where_the_cycles_give_no_growth": {"left_on_each_nm2": {"F*": 12}}}, "rev-vdW-DF2, if every adsorbate crowds every other": {"50 to 475 °C": "no growth of Rh, with solid RhF3 favoured", "500 °C": "no growth of Rh, with solid C favoured", "525 to 650 °C": "etching, with solid C favoured"}, "rev-vdW-DF2, if a metal atom can join or leave the film with one halogen, as at a kink": {"50 to 350 °C": "no growth of Rh, with solid RhF3 favoured", "375 °C": "no growth of Rh, with solid C favoured", "400 to 650 °C": "etching, with solid C favoured"}}, "one_simulated_cycle": {"about": "Cycle 3 of rev-vdW-DF2's simulation at 400 °C, on each nm². Only the largest amounts are given.", "doses": [{"dose": "RhF6", "gases_given_off_less_taken_up": {"RhF6(g)": -5.7, "RhF5(g)": 5.4, "F2(g)": 2.7, "RhF4(g)": 0.24, "F(g)": 0.16}, "left_after_its_purge": {"F*": 14}}, {"dose": "(CH3)3CNH2", "gases_given_off_less_taken_up": {"F2(g)": 0.11, "F(g)": 0.062}, "left_after_its_purge": {"F*": 14}}]}, "simulated_window_up_to_400_°C": {"rev-vdW-DF2": "none", "r²SCAN+rVV10": "none", "optB88-vdW": "none", "RPBE": "none", "agreement": "No functional has one.", "rev-vdW-DF2, if every adsorbate crowds every other": "none", "rev-vdW-DF2, if the steps whose tops weren't found have no barrier": "none", "rev-vdW-DF2, if a metal atom can join or leave the film with one halogen, as at a kink": "none"}}